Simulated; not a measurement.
{"formula": "Na5CoF8", "space_group": "Cmmm", "property": "relaxed structure and formation energy", "method": {"name": "r²SCAN+U (U = 2.3 eV on Co)", "program": "dft", "known_error": "On oxides and halides with a U in our tests, it missed measured formation enthalpies by 0.03 eV per atom and volumes by 1% on average. Its competing phases and elements may have used any of our builds. Put on one zero, their energies agreed within 0.13 meV per atom in nine of ten, but about one magnetic run in fifty ended in another state."}, "notes": ["A learned potential took the relaxation's first steps, and DFT finished it. No distortion of lower symmetry was looked for, except any that an order of spins or orbitals brings, so the crystal may be unstable against one.", "The hull is built from a list of measured and predicted phases of these elements, in the same method. Most of those were relaxed by a learned potential and then loosely by DFT, which in a few left the potential's cell as it was.", "The energies of the metals with a U, and of O₂, F₂ and Cl₂, each have a shift that is fitted to measured formation enthalpies.", "In our tests on fluorides of Cr and Co, the method favoured the metal's higher valence by about 0.2 eV per metal atom, which bears on the energy above the hull.", "A label such as Na1 counts that element's sites, in the structure's order.", "The formation energy is relative to bcc Na, Co's fitted energy and F₂'s fitted energy.", "Our list of phases has no other structure of this formula, so none was compared.", "In our tests on five chlorides and bromides, the gap in r²SCAN with a U was up to 1.5 eV too narrow. We have tested no fluoride, whose gap may be several eV too narrow.", "r²SCAN+U can choose the wrong magnetic order, or give one to a crystal that really has none."], "caution": "Some of these results are doubtful; see the notes after them.", "values": {"formation_energy_eV_per_atom": -2.748, "energy_above_hull_meV_per_atom": 33, "band_gap_eV": 2.58, "gap_is_direct": false, "least_direct_gap_eV": 2.64, "density_g_per_cm3": 2.78, "volume_Å3_per_atom": 13.91, "magnetic_order": "ferromagnetic", "kind_of_order_is_decided_in_this_method": false, "net_moment_μB_per_formula_unit": 4.0, "dimensions_of_bonding": 3, "is_polar": false, "nearest_neighbours_Å": {"Co–F": 1.9, "Na–F": 2.19}, "neighbours": {"Na1": "6 F (2 at 2.19 and 4 at 2.28 Å) [NaF₆ octahedron, angles 69 to 111°]", "Na2": "6 F (2 at 2.27 and 4 at 2.35 Å) [NaF₆ octahedron, angles 71 to 104°]", "Co": "6 F (4 at 1.90 and 2 at 1.96 Å) [CoF₆ octahedron, angles 86 to 94°]", "F1": "5 Na (1 at 2.19 and 4 at 2.27 Å)", "F2": "1 Co at 1.96 Å and 4 Na at 2.35 Å", "F3": "1 Co at 1.90 Å and 3 Na (1 at 2.28 and 2 at 2.35 Å)"}, "shortest_distances_of_other_pairs_Å": {"Na–Na": 3.17, "Na–Co": 3.26}, "lowest_mixture_of_other_formulas": [{"formula": "Na3CoF6", "space_group": "P2_1/c", "share_of_atoms": 0.714, "formation_energy_eV_per_atom": -2.708, "structure_is_from": "the Materials Project"}, {"formula": "NaF", "space_group": "Fm-3m", "share_of_atoms": 0.286, "formation_energy_eV_per_atom": -2.962, "structure_is_from": "the Materials Project"}], "energy_above_that_mixture_meV_per_atom": 33}, "structure": {"cell": {"a": 6.462, "b": 9.232, "c": 6.528}, "sites": [["Na", "2a", 0, 0, 0], ["Na", "8m", 0.25, 0.25, 0.2429], ["Co", "2d", 0, 0, 0.5], ["F", "4i", 0, 0.2369, 0], ["F", "4j", 0, 0.2128, 0.5], ["F", "8o", 0.2013, 0, 0.2872]], "relaxed_in": "r²SCAN+U (U = 2.3 eV on Co)", "before_relaxation": {"source": "a calculated one, made by putting other elements into a structure from the Materials Project or the Crystallography Open Database and relaxing it with the learned potential PET-OMat", "space_group": "Cmmm", "cell": {"a": 6.505, "b": 9.29, "c": 6.638}, "sites": [["Na", "2a", 0, 0, 0], ["Na", "8m", 0.25, 0.25, 0.2444], ["Co", "2d", 0, 0, 0.5], ["F", "4i", 0, 0.2398, 0], ["F", "4j", 0, 0.2044, 0.5], ["F", "8o", 0.2002, 0, 0.2962]]}}, "notes_on_the_results": {"notes": ["The lowest orders that were compared lie within 1 meV per magnetic atom of each other, so in this method the crystal would order only below about 10 K, if at all, unless other pairs of spins couple more strongly.", "Through its 6 F, Na1 shares edges with 8 Na and 2 Co. Through its 6 F, Na2 shares edges with 6 Na and 2 Co, and corners with 6 Na (Na–F–Na 159 to 174°). Through its 6 F, Co shares edges with 10 Na.", "The magnetic order is undecided, since the lowest states are too close to rank with confidence.", "Occupations of the d shells' natural orbitals, out of 1 for each spin, with U = 2.3 eV on Co: Co, majority 1.00 × 3, 0.99 × 2 and minority 1.00, 0.29, 0.24, 0.10 × 2.", "The electrons with a U may settle in several states, and this is the lowest that a search found in this cell.", "The band gap runs from the top of the valence bands at Γ in the majority spin to the bottom of the conduction bands at the zone-boundary point k = (0, 1, 0) in the other. The least direct gap within one spin lies at the zone-boundary point k = (0, 1, 0). Here k is in the reciprocal axes of the conventional cell."]}, "run_times": {"relaxation_and_ground_state": ["The learned potential PET-OMat, first guess at the structure, which DFT may not use (14 atoms): 12 s on 4 vCPUs (AMD EPYC).", "r²SCAN+U single point, 24 runs: from 7 s (14 atoms, 36 k-points, light settings) to 30 s (14 atoms, 48 k-points, spin-polarised) on 4 vCPUs (Intel Xeon), summing to 7.7 min.", "r²SCAN+U single point, 12 runs (spin-polarised): from 11 s (28 atoms, 24 k-points, light settings) to 23 s (28 atoms, 54 k-points, light settings) on 16 vCPUs (Intel Xeon), summing to 3.5 min.", "r²SCAN+U search for the lowest filling of the orbitals, 3 runs (14 atoms, 3×3×3 k-mesh, spin-polarised, light settings): 13 s to 7.2 min each on 4 vCPUs (Intel Xeon), summing to 8.3 min.", "r²SCAN+U relaxation, 2 runs (14 atoms, 48 k-points, 6 steps): 17 to 19 s each on 4 vCPUs (Intel Xeon).", "r²SCAN+U relaxation, 2 runs (spin-polarised, 7 steps): 14 s (14 atoms, 48 k-points) and 24 s (28 atoms, 24 k-points) on 16 vCPUs (Intel Xeon).", "r²SCAN+U single point with band energies, 2 runs (14 atoms, 192 k-points, spin-polarised): 22 s (bands at 76 k-points) and 31 s (bands at 8 k-points) on 16 vCPUs (Intel Xeon).", "Together these used 2.5 vCPU-hours."]}}